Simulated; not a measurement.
{"formula": "EuPdCd", "space_group": "Pnma", "property": "surface energy and work function", "of": {"face": "(0 0 1)", "termination": "Eu, with Pd at 0.46 Å beneath it as cut"}, "method": {"name": "r²SCAN on a slab", "program": "dft", "known_error": "In our r²SCAN tests on four faces of Fe and Ni, work functions were 0.25 to 1.0 eV too low, and Fe's mean surface energy matched measurement; other magnets' are untested."}, "notes": ["The slab was started in the crystal's magnetic order, and no other was tried at the face.", "The surface stress is rough: in our test on one face of a metal, it went from 0.8 to 1.9 N/m with the mesh and the thickness.", "The moments are sizes, for each element's outermost atoms, however deep those lie. Each is within a sphere whose radius is about 0.4 of its atom's shortest bond, so a change in that bond at the face changes the value by that alone.", "The cut breaks 18.5 Eu–Cd (3.38 Å), 12.3 Eu–Pd (3.13 Å) and 6.2 Pd–Cd (2.83 Å) bonds per nm², for the two new faces together.", "The slab is bare and stoichiometric. A learned potential (PET-OMat) chose its cut and starting positions, from which r²SCAN relaxed it. A reconstruction may have been missed, and no other thickness was tried.", "The remaining notes are on the crystal's structure and ground state.", "r²SCAN puts Eu's filled 4f levels too high, which narrows the gap of a compound of divalent Eu or closes it, and its volume can be 5% too small.", "r²SCAN can choose the wrong magnetic order in a metal."], "caution": "The crystal's structure or ground state is in some doubt; see the notes after the results.", "values": {"surface_energy_J_per_m2": 0.96, "work_function_eV": 2.68, "tensile_surface_stress_averaged_over_directions_N_per_m": 0.5, "outer_atoms_move_out_from_slab_middle_A": {"Eu": -0.06}, "moment_within_spheres_of_topmost_atoms_μB": {"Eu": 6.9}, "their_moment_within_spheres_in_the_crystal_μB": {"Eu": 6.81}}, "structure": {"cell": {"a": 7.41, "b": 4.372, "c": 8.645}, "sites": [["Eu", "4c", 0.0361, 0.25, 0.181], ["Pd", "4c", 0.2609, 0.25, 0.8725], ["Cd", "4c", 0.1402, 0.25, 0.5619]], "relaxed_in": "r²SCAN", "starting_structure": "a measured one from the Crystallography Open Database", "slab": {"atoms": 24, "thickness_A": 17.3, "surface_cell": {"a": 4.37, "b": 7.41, "gamma": 90.0}}}, "ground_state": {"method": "r²SCAN", "program": "dft", "energy_above_hull_meV_per_atom": 0, "magnetic_order": "ferromagnetic"}, "notes_on_the_results": {"notes": ["Another cut of this face gives 0.93 J/m².", "The remaining notes are on the crystal's structure and ground state.", "Learned potentials relaxed some other structures of this formula and put them higher, and DFT didn't calculate them, so one may still be lower."]}, "run_times": {"this_property": ["The learned potential PET-OMat, first guess at the structure, which DFT may not use (12 atoms): 7 s on 4 vCPUs (Intel Xeon).", "The learned potential PET-OMat, screening and relaxations of candidate slabs, 3 runs (at most 96 atoms): from 27 s (1 face) to 2.3 min (13 faces) on 16 vCPUs (Intel Xeon), summing to 3.3 min.", "r²SCAN relaxation in a fixed cell, 4 runs (spin-polarised, cell with vacuum, 4 steps): from 63 s (24 atoms, 45 k-points) to 7.2 min (48 atoms, 20 k-points) on 16 vCPUs, summing to 13 min.", "r²SCAN single point, 7 runs (spin-polarised): from 77 s (12 atoms, 819 k-points) to 5.1 min (48 atoms, 35 k-points, cell with vacuum) on 16 vCPUs (Intel Xeon), summing to 20 min.", "Together these used 9.6 vCPU-hours.", "These runs were for 4 cuts of its faces together."]}}